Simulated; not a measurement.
{"formula": "CePdIn", "space_group": "P-62m", "property": "relaxed structure and formation energy", "method": {"name": "r²SCAN", "program": "dft", "known_error": "On alloys and other crystals with few anions or none in our tests, it missed measured formation enthalpies by 0.05 eV per atom and volumes by 1.5% on average."}, "notes": ["A learned potential took the relaxation's first steps, and DFT finished it. No distortion of lower symmetry was looked for, except any that an order of spins or orbitals brings, so the crystal may be unstable against one.", "The hull is built from a list of measured and predicted phases of these elements, in the same method. Most of those were relaxed by a learned potential and then loosely by DFT, which in a few left the potential's cell as it was.", "In our tests the cohesive energies of 22 transition metals missed by 0.4 eV per atom on average, and a compound carries its elements' errors in proportion.", "The states at the Fermi level are averaged over about 0.1 eV.", "A label such as Pd1 counts that element's sites, in the structure's order.", "r²SCAN leaves the 4f electron of trivalent Ce at the Fermi level, which can make an insulator a metal. A partly filled 4f shell has several states in r²SCAN, and a calculation can end in one that is up to 0.1 eV per atom above the lowest.", "r²SCAN can give a metal moments that are too large, or that the real one lacks, and can choose the wrong order.", "The moment on Ce is the spin alone, without the orbital moment, which opposes the spin and is usually larger."], "caution": "Some of these results are doubtful; see the notes after them.", "structure": {"cell": {"a": 7.78, "c": 4.019}, "sites": [["Ce", "3f", 0.414, 0, 0], ["Pd", "1a", 0, 0, 0], ["Pd", "2d", "1/3", "2/3", 0.5], ["In", "3g", 0.7498, 0, 0.5]], "relaxed_in": "r²SCAN", "before_relaxation": {"source": "a measured one from the Crystallography Open Database", "space_group": "P-62m", "cell": {"a": 7.704, "c": 4.019}, "sites": [["Ce", "3f", 0.4132, 0, 0], ["Pd", "1a", 0, 0, 0], ["Pd", "2d", "1/3", "2/3", 0.5], ["In", "3g", 0.7513, 0, 0.5]]}}, "values": {"formation_energy_eV_per_atom": -0.835, "energy_above_hull_meV_per_atom": 0, "cohesive_energy_eV_per_atom": 4.33, "band_gap_eV": 0.0, "states_at_fermi_level_per_eV_per_atom": 1.13, "unenhanced_sommerfeld_coefficient_mJ_per_K2_per_mol_of_atoms": 2.65, "density_g_per_cm3": 8.54, "volume_Å3_per_atom": 23.41, "magnetic_order": "antiferromagnetic", "kind_of_order_is_decided_in_this_method": false, "net_moment_μB_per_formula_unit": 0.0, "dimensions_of_bonding": 3, "is_polar": false, "nearest_neighbours_Å": {"Pd–In": 2.8, "Ce–Pd": 3.09}, "neighbours": {"Ce": "5 Pd (4 at 3.09 and 1 at 3.22 Å) and 6 In (2 at 3.30 and 4 at 3.45 Å)", "Pd1": "6 In at 2.80 Å and 3 Ce at 3.22 Å", "Pd2": "3 In at 2.97 Å and 6 Ce at 3.09 Å", "In": "4 Pd (2 at 2.80 and 2 at 2.97 Å), 6 Ce (2 at 3.30 and 4 at 3.45 Å) and 2 In at 3.37 Å"}, "lowest_mixture_of_other_formulas": [{"formula": "Ce2Pd2In", "space_group": "P4/mbm", "share_of_atoms": 0.556, "formation_energy_eV_per_atom": -0.829, "structure_is_from": "the Materials Project"}, {"formula": "CePdIn2", "space_group": "Cmcm", "share_of_atoms": 0.444, "formation_energy_eV_per_atom": -0.723, "structure_is_from": "the Materials Project"}], "energy_above_that_mixture_meV_per_atom": -53}, "measured": ["Measured at an unlisted temperature: a = 7.704 Å and c = 4.019 Å (Tursina et al., Acta Crystallographica E, 2004; COD 2203669). The relaxed volume is 2.0% larger. In the measured cell, the relaxed fractional coordinates put every atom within 0.02 Å of its measured place.", "The measured magnetic order is antiferromagnetic, at 0.1 K, by magnetisation, on a single crystal (Shen et al., arXiv:2512.22528, 2025).", "The measured Néel temperature is about 1.65 K, by resistivity and heat capacity, on a single crystal (Shen et al., arXiv:2512.22528, 2025).", "A real order can be non-collinear, or repeat over a longer distance than any of the few arrangements that are calculated.", "Measured: Sommerfeld coefficient 110 mJ/(K²·mol of atoms).", "Measured: band gap 0 eV (a metal, no gap).", "Measured: density 8.605 g/cm³ (Fe2P type).", "Measured: volume 22.95 Å³/atom (293 K, diffraction)."], "notes_on_the_results": {"notes": ["The formation energy is relative to fcc Ce, fcc Pd (ferromagnetic in r²SCAN, unlike the real metal; the moments lower it by about 10 meV per atom) and tetragonal In.", "Learned potentials relaxed some other structures of this formula and put them higher, and DFT didn't calculate them, so one may still be lower. The nearest is in space group Pnma, and is estimated to lie about 20 meV per atom higher.", "The relaxed crystal is itself among the listed phases, one from the Materials Project, and the Materials Project or the COD lists a sample in its space group.", "The magnetic order is undecided, since the lowest states are too close to rank with confidence."]}, "run_times": {"relaxation_and_ground_state": ["r²SCAN single point, 5 runs (9 atoms): from 60 s (250 k-points, light settings) to 4.6 min (250 k-points, spin-polarised, light settings) on 4 vCPUs (AMD EPYC), summing to 15 min.", "r²SCAN single point, 9 runs (spin-polarised): from 78 s (18 atoms, 5×5×5 k-mesh, light settings) to 20 min (18 atoms, 180 k-points, light settings) on 16 vCPUs (AMD EPYC), summing to 54 min.", "r²SCAN relaxation, 4 runs (spin-polarised): from 2.6 min (9 atoms, 225 k-points, 7 steps) to 5.2 min (18 atoms, 7×7×7 k-mesh, 4 steps) on 16 vCPUs (AMD EPYC), summing to 16 min.", "r²SCAN single point with band energies (18 atoms, 7×7×7 k-mesh, bands at 72 k-points, spin-polarised): 4.1 min on 16 vCPUs (AMD EPYC).", "Together these used 21 vCPU-hours."]}}